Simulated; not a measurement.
{"formula": "Cs2(PF6)F2", "space_group": "C2/m", "property": "Bader charges", "method": {"name": "r²SCAN, with Bader's analysis of the density", "program": "our DFT code", "known_error": "In our tests on over 100 crystals, our DFT code's and VASP's mean charges of an element differed by 0.01 e in the median, and by about 0.3 e at most, in perchlorates, where our DFT code's match a calculation with all the electrons."}, "notes": ["Sites are numbered by element in the order of the structure's list, and are given only where an element's atoms differ by 0.05 e or more.", "A Bader charge is not an oxidation state: in a salt it's usually smaller, and in an alloy it also counts how the atoms share the space.", "Our own script averages the atoms' charges, and gives any maximum of the density on a bond between two like atoms of a non-metal or metalloid to those atoms.", "The remaining notes are on the crystal's structure and ground state.", "Where the moments lie on non-metals, the gap in r²SCAN can be far narrower than a hybrid functional's.", "r²SCAN can choose the wrong magnetic order, or give one to a crystal that really has none."], "caution": "The crystal's structure or ground state is in some doubt; see the notes after the results.", "structure": {"cell": {"a": 11.524, "b": 8.286, "c": 5.325, "beta": 112.94}, "sites": [["Cs", "4i", 0.3177, 0, 0.7157], ["P", "2a", 0, 0, 0], ["F", "4i", 0.071, 0, 0.794], ["F", "4i", 0.4332, 0, 0.3147], ["F", "8j", 0.0958, 0.1384, 0.182]], "relaxed_in": "r²SCAN", "starting_structure": "a calculated one from the Alexandria database"}, "values": {"mean_charges_e": {"Cs": 0.96, "P": 4.0, "F": -0.74}, "charges_of_unlike_sites_e": {"F1": -0.83, "F2": -0.47, "F3": -0.83}, "mean_basin_volumes_Å3": {"Cs": 36.7, "P": 2.1, "F": 16.1}}, "ground_state": {"method": "r²SCAN", "program": "our DFT code", "energy_above_hull_meV_per_atom": 48, "magnetic_order": "ferromagnetic", "kind_of_order_is_decided_in_this_method": false}, "notes_on_the_results": {"notes": ["The basins leave out 13% of the cell, where the density is under 0.001 electrons per bohr³.", "The remaining notes are on the crystal's structure and ground state.", "The magnetic order is undecided, since the lowest states are too close to rank with confidence."]}, "run_times": {"this_property": ["Our DFT code, r²SCAN single point with Bader charges (11 atoms, 180 k-points, spin-polarised): 23 s on 16 vCPUs (Intel Xeon)."]}}